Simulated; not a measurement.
{"material": "amorphous Hf₅₄Ti₄₆ oxide", "family": "amorphous high-κ oxides", "design": {"base": "Hf", "second": "Ti", "second_percent": 46, "third": null, "third_percent": 0, "fourth": null, "fourth_percent": 0, "nitrogen": 0}, "nominal_atomic_percent": {"Hf": 18.0, "O": 66.67, "Ti": 15.33}, "method": "One cell of this glass, which learned potentials quenched from the melt and DFT then relaxed. One cell's values scatter about the glass's. Springs kept the hot anions from pairing. So fast a quench leaves more disorder than a real glass has, and the composition may really crystallise or unmix. VASP then calculated the cells in r²SCAN+rVV10 at one k-point, without spin. A cell counts as relaxed if no force is over 0.15 eV/Å. A learned potential proposes how the ions follow a strain or a field, and directions in which it slides are pinned. That can leave one cell's modulus a fifth too high. The moduli are Voigt's averages, an upper bound. Neighbours are counted within 1.32 times the cation's usual distance to its three nearest anions, and their means are over the cations. The mean bond length averages each kind of bond's median. The formation energy is from the elements' crystals and molecules, whose runs had their own cutoff and k-meshes, with no correction. The electrons' responses are plain r²SCAN's. The spectrum is of independent electrons on a finer mesh, with the empty bands raised by HSE06's shift. Tauc's line is fitted where α is 30,000 to 200,000 per cm, and no gap is given where it ends well below the cells' lowest transitions. The index is at 633 nm, from ε∞ in a finite field, with that spectrum's dispersion.", "check_against_measurements": {"summary": "Against measurements on dense films and bulk glasses of oxides and oxynitrides, this method's mean error, and its root-mean-square error in a change, were: density 1% low and 5% (45 cases); Young's modulus 18% low and 21% (29 cases); index 1% high and 3% (34 cases); dielectric constant κ 3% low and 37% (76 cases); Tauc gap 13% low and 23% (31 cases, and 1 with no value). Over amorphous materials of all sorts, they were 1% high and 2% for 50 bond lengths, and 1% high and 13% for 53 coordination numbers. No formation energy or thermal conductivity was compared.", "properties": {"density": {"bar": "met", "least_change_taken_as_resolved": "12%"}, "Young's modulus": {"bar": "missed, with an error in a change of 21% (23% among films), against a bar of 11% and 64% for predicting no change", "least_change_taken_as_resolved": "26%"}, "refractive index": {"bar": "missed, with an error in a change of 4.1% among films, against a bar of 3.5% and 19% for predicting no change", "least_change_taken_as_resolved": "7%"}, "dielectric constant κ": {"bar": "missed, with an error in a change of 37% (45% among films), against a bar of 15% and 90% for predicting no change", "least_change_taken_as_resolved": "57%"}, "Tauc gap": {"bar": "missed, with an error in a change of 23%, against a bar of 9% and 39% for predicting no change", "least_change_taken_as_resolved": "26%"}, "mean bond length": {"bar": "missed, with an error in a change of 2.7% among films, against a bar of 2% and 22% for predicting no change", "least_change_taken_as_resolved": "4%"}, "mean coordination number": {"bar": "missed, with an error in a change of 13% (15% among films), against a bar of 10% and 69% for predicting no change", "least_change_taken_as_resolved": "17%"}}}, "atoms_in_the_cell": {"Hf": 18, "O": 66, "Ti": 15}, "density_g_per_cm3": 6.993, "youngs_modulus_gpa": 139.87, "mean_coordination": 6.0, "mean_bond_length_angstrom": 2.033, "formation_energy_ev_per_atom": -3.53, "static_dielectric_constant": 19.716, "refractive_index": 2.208, "tauc_gap_ev": 4.242, "bulk_modulus_gpa": 123.339, "shear_modulus_gpa": 53.345, "electronic_dielectric_constant": 4.667, "hse06_gap_between_levels_at_gamma_ev": 4.167, "failures": [], "structure_from_the_learned_potential": {"cubic_cell_side_angstrom": 10.595, "positions_angstrom": {"Hf": [[8.584, 6.602, 10.374], [0.705, 9.187, 0.23], [9.869, 3.279, 9.778], [5.593, 7.115, 9.057], [8.895, 8.984, 8.021], [2.079, 3.095, 5.084], [7.109, 7.02, 5.421], [2.417, 1.179, 1.983], [3.888, 9.901, 9.908], [4.987, 1.191, 4.317], [5.923, 10.107, 7.102], [7.035, 0.723, 10.269], [1.137, 0.266, 7.816], [3.527, 6.083, 4.299], [0.01, 5.738, 7.506], [2.967, 9.28, 4.625], [6.375, 6.341, 2.521], [9.382, 0.744, 1.886]], "O": [[8.211, 4.613, 10.165], [4.305, 7.922, 10.379], [6.523, 2.668, 4.165], [8.545, 1.763, 6.933], [5.173, 8.025, 2.14], [3.418, 4.727, 5.839], [9.409, 4.093, 7.958], [10.321, 9.209, 2.098], [10.478, 7.33, 0.513], [6.253, 0.016, 3.228], [3.641, 1.211, 0.335], [1.3, 2.258, 3.387], [0.68, 0.629, 1.012], [2.044, 3.2, 1.209], [1.154, 10.013, 4.234], [6.161, 1.219, 6.114], [1.253, 7.164, 6.995], [7.054, 8.048, 3.682], [5.236, 0.656, 8.825], [10.099, 9.789, 6.578], [8.079, 10.002, 1.066], [3.693, 3.632, 8.296], [8.901, 3.391, 5.11], [9.765, 7.89, 4.239], [3.584, 2.0, 5.459], [10.542, 4.395, 0.698], [2.332, 4.563, 3.433], [6.206, 3.905, 6.661], [7.454, 7.881, 9.249], [3.545, 6.311, 8.367], [2.082, 9.04, 9.058], [5.513, 6.095, 4.442], [3.46, 7.56, 5.707], [5.749, 5.085, 8.908], [2.315, 9.667, 6.572], [2.578, 6.124, 0.474], [5.808, 6.564, 6.978], [9.653, 7.103, 8.637], [0.918, 1.711, 6.15], [7.365, 1.765, 1.762], [2.806, 0.97, 8.66], [9.111, 0.345, 3.832], [4.764, 9.936, 5.414], [3.526, 0.09, 3.257], [4.657, 8.839, 8.119], [7.561, 10.392, 8.544], [0.203, 2.022, 8.471], [6.404, 6.322, 0.325], [9.53, 2.878, 2.519], [1.15, 4.81, 8.941], [5.656, 10.057, 0.517], [8.923, 1.697, 10.476], [4.199, 3.993, 0.091], [7.852, 5.454, 3.885], [4.3, 5.743, 2.307], [6.548, 4.318, 1.833], [10.503, 5.533, 3.154], [2.6, 9.282, 1.0], [2.681, 7.68, 3.232], [8.314, 7.04, 1.765], [6.146, 2.568, 9.962], [7.392, 8.763, 6.509], [8.947, 6.184, 6.133], [10.315, 9.917, 9.194], [0.475, 4.405, 5.883], [4.133, 2.532, 2.735]], "Ti": [[10.092, 9.69, 4.68], [10.046, 2.708, 6.783], [2.826, 5.088, 9.567], [2.72, 8.04, 7.422], [9.964, 7.422, 2.471], [4.165, 2.177, 9.383], [4.781, 4.874, 7.156], [6.57, 9.361, 2.157], [9.439, 5.112, 4.697], [3.493, 7.495, 1.425], [3.578, 3.995, 1.895], [0.549, 3.892, 2.291], [7.266, 2.663, 5.929], [6.337, 4.338, 10.46], [7.63, 3.139, 2.77]]}}, "structure_relaxed_by_dft": {"cubic_cell_side_angstrom": 10.58, "positions_angstrom": {"Hf": [[8.562, 6.603, 10.371], [0.711, 9.19, 0.222], [9.865, 3.268, 9.76], [5.577, 7.106, 9.052], [8.874, 8.96, 8.01], [2.086, 3.096, 5.081], [7.1, 7.011, 5.411], [2.418, 1.161, 1.976], [3.883, 9.9, 9.891], [4.982, 1.185, 4.319], [5.92, 10.092, 7.092], [7.019, 0.721, 10.249], [1.127, 0.259, 7.806], [3.508, 6.079, 4.284], [10.574, 5.718, 7.498], [2.953, 9.27, 4.623], [6.364, 6.331, 2.522], [9.374, 0.728, 1.88]], "O": [[8.216, 4.609, 10.157], [4.283, 7.91, 10.367], [6.533, 2.652, 4.152], [8.554, 1.713, 6.877], [5.162, 8.0, 2.134], [3.417, 4.719, 5.823], [9.379, 4.064, 7.943], [10.275, 9.229, 2.072], [10.457, 7.339, 0.512], [6.269, 0.024, 3.245], [3.654, 1.23, 0.341], [1.306, 2.244, 3.383], [0.682, 0.642, 0.991], [2.059, 3.178, 1.207], [1.137, 9.998, 4.215], [6.15, 1.221, 6.114], [1.238, 7.155, 7.029], [7.033, 8.048, 3.674], [5.235, 0.654, 8.81], [10.097, 9.772, 6.576], [8.047, 9.985, 1.063], [3.697, 3.63, 8.279], [8.899, 3.403, 5.112], [9.735, 7.894, 4.225], [3.584, 1.99, 5.466], [10.543, 4.389, 0.702], [2.328, 4.552, 3.418], [6.207, 3.902, 6.619], [7.431, 7.893, 9.256], [3.543, 6.302, 8.373], [2.074, 9.036, 9.049], [5.49, 6.108, 4.431], [3.426, 7.537, 5.701], [5.749, 5.077, 8.886], [2.309, 9.653, 6.566], [2.569, 6.113, 0.463], [5.801, 6.558, 6.969], [9.612, 7.065, 8.632], [0.934, 1.71, 6.148], [7.328, 1.749, 1.731], [2.802, 0.955, 8.666], [9.081, 0.372, 3.835], [4.749, 9.914, 5.417], [3.53, 0.086, 3.256], [4.654, 8.826, 8.114], [7.554, 10.374, 8.526], [0.2, 2.005, 8.456], [6.395, 6.307, 0.324], [9.514, 2.857, 2.499], [1.13, 4.77, 8.933], [5.63, 10.051, 0.52], [8.906, 1.691, 10.457], [4.2, 3.998, 0.089], [7.831, 5.476, 3.905], [4.284, 5.736, 2.29], [6.537, 4.307, 1.83], [10.479, 5.526, 3.149], [2.602, 9.307, 1.004], [2.664, 7.676, 3.222], [8.307, 7.008, 1.783], [6.14, 2.568, 9.93], [7.392, 8.748, 6.493], [8.944, 6.187, 6.131], [10.287, 9.885, 9.182], [0.487, 4.401, 5.877], [4.153, 2.524, 2.743]], "Ti": [[10.059, 9.697, 4.683], [10.038, 2.696, 6.758], [2.814, 5.066, 9.549], [2.716, 8.029, 7.425], [9.959, 7.429, 2.465], [4.163, 2.173, 9.363], [4.792, 4.867, 7.13], [6.552, 9.354, 2.158], [9.428, 5.123, 4.688], [3.483, 7.482, 1.417], [3.595, 3.972, 1.892], [0.565, 3.878, 2.291], [7.273, 2.643, 5.906], [6.342, 4.332, 10.435], [7.621, 3.109, 2.739]]}}, "run_times": ["melt and quench on the learned potential PET-MAD-S 1.6, 4 runs (99 atoms): 3,570 to 4,562 s each on 4 vCPUs (Intel Xeon).", "r²SCAN+rVV10 relaxation in VASP, 6 runs (99 to 102 atoms): 502 to 2,725 s each on 16 vCPUs (AMD EPYC, Intel Xeon).", "r²SCAN response to a field in VASP, 4 runs (99 to 102 atoms): 987 to 1,456 s each on 16 vCPUs (AMD EPYC, Intel Xeon).", "r²SCAN+rVV10 force constants in VASP, 4 runs (99 to 102 atoms): 640 to 783 s each on 16 vCPUs (AMD EPYC, Intel Xeon).", "r²SCAN+rVV10 elastic constants in VASP, 6 runs (99 to 102 atoms): 1,094 to 4,251 s each on 16 vCPUs (AMD EPYC, Intel Xeon).", "HSE06 levels in VASP, 4 runs (99 to 102 atoms): 226 to 392 s each on 16 vCPUs (AMD EPYC, Intel Xeon).", "r²SCAN optical spectrum in VASP, 4 runs (99 to 102 atoms): 755 to 1,059 s each on 16 vCPUs (AMD EPYC, Intel Xeon).", "melt and quench on the learned potential PET-MAD-S 1.6 (with VASP's single points, to correct its pressure), 2 runs (102 atoms): 7,963 to 8,216 s each on 4 vCPUs (AMD EPYC)."]}